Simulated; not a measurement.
{"formula": "Sc2Fe9Ga8", "space_group": "R-3m", "property": "electric field gradients and quadrupole couplings", "method": {"name": "r²SCAN", "program": "dft", "known_error": "In our tests on 74 crystals, none a known magnet or with a U, 83 quadrupole couplings lay typically 10% from the measured ones, but small ones can be far off, and in four salts with nearly degenerate d orbitals Fe's Mössbauer splittings were mostly 1.6 to 3 times too large."}, "notes": ["The gradients are for atoms at rest. Vzz is the tensor's principal value of largest size. A coupling is the size of eQVzz/h, for the isotope's tabulated quadrupole moment Q (Stone, IAEA, INDC(NDS)-0833, 2021). A site's number counts its element's sites in the structure's order.", "The gradients are those of the magnetic state, whose order, uneven filling of the orbitals or slight distortion can give a site a gradient or an asymmetry that the structure's symmetry forbids. Where it makes a site's atoms differ, the largest is given. An NQR line leaves out the hyperfine field of that order, which would split it.", "The remaining notes are on the crystal's structure and ground state.", "r²SCAN puts the magnetic metals Cr, Fe and Co too low in energy beside many of their compounds, so one that has been made can seem unstable, most of all where that element is among its competing phases.", "r²SCAN can give a metal moments that are too large, or that the real one lacks, and can choose the wrong order."], "caution": "Some of these results are doubtful; see the notes after them.", "structure": {"cell": {"a": 8.65, "c": 12.508}, "sites": [["Sc", "6c", 0, 0, 0.3737], ["Fe", "9d", 0.5, 0, 0.5], ["Fe", "18h", 0.1654, 0.8346, 0.4982], ["Ga", "6c", 0, 0, 0.141], ["Ga", "18f", 0.3267, 0, 0]], "relaxed_in": "r²SCAN", "starting_structure": "a guess, made by putting other elements into another crystal's structure, and relaxing or resizing it with learned potentials"}, "values": {"sites": {"Sc": {"Vzz_1e21_V_per_m2": 1.34, "asymmetry": 0.0, "isotope": "45Sc", "quadrupole_coupling_size_MHz": 7.12, "highest_NQR_line_MHz": 1.52}, "Fe1": {"Vzz_1e21_V_per_m2": -7.23, "asymmetry": 0.37}, "Fe2": {"Vzz_1e21_V_per_m2": -6.03, "asymmetry": 0.54}, "Ga1": {"Vzz_1e21_V_per_m2": 17.0, "asymmetry": 0.0, "Vzz_axis": "along c", "isotope": "69Ga", "quadrupole_coupling_size_MHz": 70.2, "highest_NQR_line_MHz": 35.1}, "Ga2": {"Vzz_1e21_V_per_m2": -11.3, "asymmetry": 0.55, "Vzz_axis": "along c", "isotope": "69Ga", "quadrupole_coupling_size_MHz": 46.5, "highest_NQR_line_MHz": 24.4}}}, "ground_state": {"method": "r²SCAN", "program": "dft", "energy_above_hull_meV_per_atom": 3, "magnetic_order": "antiferromagnetic", "kind_of_order_is_decided_in_this_method": false}, "notes_on_the_results": {"notes": ["By Löwdin's projections, Ga1's p orbital along the axis of Vzz holds 0.55 electrons, and the two across it 0.91 each on average; Ga2's p orbital along the axis of Vzz holds 1.02 electrons, and the two across it 0.77 each on average. These counts move charge from anions to cations, so they compare only between sites with like neighbours, and to about 0.03 electron. In our tests such counts followed large changes of a gradient, but not always those of about 10%.", "At Sc, Fe1 and Fe2, a coarser mesh of k-points may change the gradient by up to a quarter, or by 0.04 × 10²¹ V/m² where it is small.", "The remaining notes are on the crystal's structure and ground state.", "The magnetic order is undecided, since the lowest states are too close to rank with confidence."]}, "run_times": {"this_property": ["r²SCAN single point with electric field gradients, 2 runs (38 atoms, spin-polarised): 64 s (100 k-points) and 1.8 min (200 k-points) on 16 vCPUs (Intel Xeon).", "r²SCAN single point (38 atoms, 200 k-points, spin-polarised): 91 s on 16 vCPUs (Intel Xeon).", "Together these used 70 vCPU-minutes."]}}